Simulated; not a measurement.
{"what": "The least recoil energy that knocks F off a surface, as in sputtering and in the ion step of plasma atomic layer etching", "surface": "bare TiN(100), then modified (added F: 6 in the cell, or 8.4 per nm²)", "kick": "It's given to the F atom, along the outward normal.", "series": "Other records change the material, its ending, the modifier, its coverage, the kicked atoms or the angle.", "method": "Born–Oppenheimer molecular dynamics in plane-wave PAW DFT, with r²SCAN in VASP, a cutoff of 400 eV and no dipole correction. It has a shifted 2×2 mesh, Gaussian smearing of 0.2 eV, whose free energy it follows, and the PAW files F, N and Ti_pv.", "search": "The kicked atoms are given one common velocity, and the rest start still, at 0 K. Velocity Verlet moves them on VASP's forces, with no thermostat and a time step that keeps each move under about 0.1 Å. As bonds stretch, the electrons are solved again from spin-polarised starts, and a lower state is taken. A trial near the threshold then goes back to about where that state became the lower. The energy that it still gains is added to the outward motion of the kicked atoms and their ligands. A trial ends once the leading atom has turned back, or has come clear, with whatever it carries, by 2.5 Å more than the covalent radii's sum and at least 4 Å, or by 0.8 Å less once it's over the whole slab and pulled by under 0.2 eV/Å. One that does neither in 1.6 ps or 700 steps, or that nears the slab's next image, counts as not leaving. One that is clear counts as leaving if it has energy to spare. That is its kinetic energy along the normal, less the binding that remains and the numerical drift of the total energy, of which a hot molecule, or one with atoms that weren't kicked, is charged only its rise's share. The binding comes from the slab and the fragment calculated apart, each neutral and as it stands. Kicks are tried until one that takes it off and one that doesn't lie within 6%. That assumes that a stronger kick never does less, which can fail where the atom runs into others or can take them with it. Where that seemed likely, a weaker kick was tried too.", "limits": "This is one site and one direction, and counts only the first flight. What leaves is taken to be neutral, and the electrons stay in their lowest state that was found. Their total spin is free to change, which a real flight may be too quick for, and would then cost more. There are no vibrations, which would spread the threshold, and no spin–orbit coupling, which would lower it for a heavy open-shell atom. It isn't the ion energy at which sputtering begins, since an ion passes on only part of its energy, and that has to be turned outwards.", "check_against_measurements": "Three thresholds in r²SCAN were checked against electron-beam damage. A threshold's largest part is the energy to free an atom, which was checked by 24 elements' cohesive energies, without zero-point or spin–orbit terms. In r²SCAN those are a mean of 0.36 eV (6%) off, and the differences between elements 0.51 eV (25%), of which 94% have the right sign. The three thresholds meet the marks that were set beforehand, and those differences miss theirs, of 20%. Neither check has a surface of this sort, so it's unchecked.", "slab": "Ti₃₂F₆N₃₂, over 71 Å². The slab was cut from the bulk crystal, with 4 atomic layers. The lowest 2 are held at the bulk's places. The modified layer is the lowest, in r²SCAN+rVV10 in our DFT code, of those that learned potentials proposed after 6,293 trial structures. A plasma leaves a layer that is less ordered, and often thicker. Its lattice is r²SCAN+rVV10's, from our DFT code. Its free atoms were relaxed in r²SCAN in VASP, to a largest force of 0.03 eV/Å.", "threshold_in_r²SCAN": {"eV": 6.32, "between_eV": [6.211, 6.553], "found": "where the spare energy vanishes, by interpolation", "the_F_leaves_just_above_it_as": "F", "ratio_to_the_frozen_removal_energy": 1.09}, "the_kicked_atoms": {"about": "In r²SCAN, before the kick. Bonds are judged by distance, up to 1.25 times the covalent radii's sum, but none is counted between a compound's cations, and only one for an H on a non-metal. Bader's charges scatter by about 0.1 e between like atoms.", "kicked_mass_Da": 19.0, "depth_of_the_F_under_the_highest_atom_Å": 0.0, "bonds_to_the_rest_Å": {"F–Ti": [1.77]}, "Bader_charges_e": {"the_kicked_F": -0.59, "mean_of_the_atoms_that_hold_it": {"Ti": 2.04}}}, "frozen_removal_energy": {"about": "The energy to take the kicked atoms far away with every atom frozen, theirs and the slab's, as single points on the r²SCAN structure. The slab and the free atoms are each neutral, and each the lowest that a few starting spins led to. The other methods start from r²SCAN's electronic states, and only rVV10 has long-range dispersion. Nothing relaxes, so it's more than a desorption energy.", "eV": {"r²SCAN": 5.78, "r²SCAN+rVV10": 5.86, "PBEsol": 6.04, "RPBE": 5.44}, "the_methods": "agree that it costs energy", "spread_eV": 0.6, "spread_%_of_r²SCAN's": 10.4, "moments_in_r²SCAN_μB": {"free F": 1, "the slab that is left": 1.88}, "note": "The slab that is left has 1.5 μB in PBEsol and 1.7 μB in RPBE."}, "trials_in_r²SCAN": [{"kick_eV": 6.211, "outcome": "F comes clear, but would fall back", "after_fs": 71, "steps_calculated": 34, "highest_rise_Å": 2.91, "kinetic_energy_along_the_normal_eV": 0.69, "binding_that_remains_eV": 0.81, "spare_eV": -0.14, "gained_by_changes_of_spin_state_eV": 0.02, "drift_of_the_total_energy_%_of_the_kick": 0.2}, {"kick_eV": 6.553, "outcome": "F leaves", "after_fs": 55, "steps_calculated": 30, "highest_rise_Å": 2.66, "kinetic_energy_along_the_normal_eV": 1.05, "binding_that_remains_eV": 0.73, "spare_eV": 0.29, "gained_by_changes_of_spin_state_eV": 0.01, "drift_of_the_total_energy_%_of_the_kick": 0.4}, {"kick_eV": 8.389, "outcome": "F leaves", "after_fs": 33, "steps_calculated": 26, "highest_rise_Å": 2.32, "kinetic_energy_along_the_normal_eV": 3.3, "binding_that_remains_eV": 0.96, "spare_eV": 2.23, "gained_by_changes_of_spin_state_eV": 0.01, "drift_of_the_total_energy_%_of_the_kick": 1.3}], "the_slowest_flight_that_left": {"about": "In r²SCAN, after the kick of 6.553 eV. The rise, the kinetic energy and the pull are along the normal, for the centre of mass of the kicked atoms with any ligands that hung on them, less any that have broken away. Their moment is that within the PAW spheres, which hold only part of it.", "columns": ["fs", "rise_Å", "kinetic_energy_eV", "the_cell's_potential_energy_eV", "pull_back_eV_per_Å", "moment_μB"], "rows": [[6.92, 0.53, 4.94, 1.6, 3.9, 0.0], [15.3, 1.06, 3.11, 3.32, 2.98, 0.0], [24.01, 1.5, 2.06, 4.35, 1.91, 0.0], [36.91, 2.03, 1.39, 5.08, 0.8, 0.36], [52.22, 2.57, 1.06, 5.4, 0.26, 0.43]], "hardest_pull_eV_per_Å": 3.9, "at_a_rise_of_Å": 0.53, "as_F_comes_clear": {"angle_from_the_normal_deg": 3, "kinetic_energy_of_its_sideways_motion_eV": 0.0, "kinetic_energy_of_the_slab_eV": 0.12, "largest_move_of_an_atom_of_the_slab_Å": 0.18}}, "least_energy_of_a_particle_that_could_give_the_kick": {"about": "By the kinematics of one elastic head-on collision, from the r²SCAN threshold. They hold only for one direct hit from behind the atom, as by an electron that has crossed a thin foil, and aren't thresholds for a plasma's ions.", "an_ion_eV": {"He": 11.0, "Ne": 6.33, "Ar": 7.24, "Kr": 10.5, "Xe": 14.3}, "an_electron_keV": 52.1}, "tests_of_the_method": {"The frozen removal energy in r²SCAN on a shifted 4×4 mesh": {"eV": 5.78, "difference_eV": 0.0, "difference_%": 0.1}}, "structure": {"about": "In Å, with atoms counted from 0.", "cell": [[8.449, 0.0, 0.0], [0.0, 8.449, 0.0], [0.0, 0.0, 22.3]], "symbols": ["Ti", "Ti", "Ti", "Ti", "Ti", "Ti", "Ti", "Ti", "N", "N", "N", "N", "N", "N", "N", "N", "Ti", "Ti", "Ti", "Ti", "Ti", "Ti", "Ti", "Ti", "N", "N", "N", "N", "N", "N", "N", "N", "Ti", "Ti", "Ti", "Ti", "N", "N", "N", "N", "Ti", "N", "N", "Ti", "Ti", "Ti", "Ti", "N", "N", "N", "Ti", "N", "N", "F", "Ti", "Ti", "N", "F", "F", "F", "N", "Ti", "Ti", "Ti", "N", "N", "Ti", "N", "F", "F"], "positions": [[2.112, 4.224, 2.0], [4.224, 6.336, 2.0], [2.112, 0.0, 2.0], [4.224, 2.112, 2.0], [6.336, 4.224, 2.0], [0.0, 6.336, 2.0], [6.336, 0.0, 2.0], [0.0, 2.112, 2.0], [4.224, 4.224, 2.0], [6.336, 6.336, 2.0], [4.224, 0.0, 2.0], [6.336, 2.112, 2.0], [0.0, 4.224, 2.0], [2.112, 6.336, 2.0], [0.0, 0.0, 2.0], [2.112, 2.112, 2.0], [4.224, 4.224, 4.112], [6.336, 6.336, 4.112], [4.224, 0.0, 4.112], [6.336, 2.112, 4.112], [0.0, 4.224, 4.112], [2.112, 6.336, 4.112], [0.0, 0.0, 4.112], [2.112, 2.112, 4.112], [6.336, 4.224, 4.112], [0.0, 6.336, 4.112], [6.336, 0.0, 4.112], [0.0, 2.112, 4.112], [2.112, 4.224, 4.112], [4.224, 6.336, 4.112], [2.112, 0.0, 4.112], [4.224, 2.112, 4.112], [6.336, 4.224, 6.252], [0.0, 6.31, 6.256], [6.336, 0.0, 6.272], [0.0, 2.139, 6.256], [0.0, 4.224, 6.279], [2.112, 6.339, 6.281], [0.0, 0.0, 6.257], [2.112, 2.11, 6.281], [2.112, 6.34, 8.622], [2.112, 4.224, 8.334], [4.224, 6.347, 8.338], [10.561, 0.0, 6.272], [4.224, 2.139, 6.256], [10.561, -4.224, 6.252], [4.224, -2.139, 6.256], [4.224, 0.0, 6.257], [4.224, -4.224, 6.279], [6.336, -2.11, 6.281], [6.336, -2.109, 8.622], [8.449, -2.102, 8.338], [2.112, 0.0, 8.342], [2.112, -2.022, 10.39], [0.0, 4.224, 8.592], [2.112, 2.109, 8.623], [4.224, 2.102, 8.338], [4.224, 4.223, 10.359], [2.112, 2.02, 10.391], [0.0, 4.223, 10.36], [6.336, 2.11, 6.281], [4.224, 0.0, 8.261], [6.337, 2.109, 8.623], [4.224, -4.225, 8.592], [8.449, 2.102, 8.338], [6.336, -4.225, 8.334], [0.0, 0.0, 8.261], [6.336, 0.0, 8.342], [-2.112, 2.02, 10.391], [-2.112, 6.427, 10.39]], "held_atoms": [0, 1, 2, 3, 4, 5, 6, 7, 8, 9, 10, 11, 12, 13, 14, 15, 16, 17, 18, 19, 20, 21, 22, 23, 24, 25, 26, 27, 28, 29, 30, 31], "kicked_atoms": [53], "direction_of_the_kick": [0, 0, 1], "moves_of_over_0.2_Å_by_the_end_of_the_trial_at_6.553_eV": {"F 53": [0.0, 0.05, 2.66]}}, "run_times": ["r²SCAN relaxation in VASP (70 atoms): 1,468 s on 32 vCPUs (AMD EPYC).", "single point in VASP (r²SCAN), 7 runs (69 to 70 atoms): 139 to 1,859 s each on 32 vCPUs (AMD EPYC, Intel Xeon).", "single points of a free atom or molecule in VASP, in several spin states (r²SCAN) (1 atoms): 45 s on 16 vCPUs (AMD EPYC).", "a leg of a r²SCAN trajectory in VASP, 4 runs (70 atoms): 2,927 to 5,566 s each on 32 vCPUs (AMD EPYC, Intel Xeon).", "single points in VASP (r²SCAN, r²SCAN+rVV10, PBEsol, RPBE), 2 runs (69 to 70 atoms): 318 to 784 s each on 32 vCPUs (AMD EPYC).", "single points of a free atom or molecule in VASP, in several spin states (r²SCAN, r²SCAN+rVV10, PBEsol, RPBE) (1 atoms): 59 s on 16 vCPUs (AMD EPYC).", "r²SCAN single point in VASP, with Bader's charges by critic2 (70 atoms): 144 s on 32 vCPUs (AMD EPYC)."]}